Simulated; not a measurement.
{"formula": "KAu(SO4)2", "space_group": "P-1", "property": "Mössbauer parameters", "of": {"nucleus": "197Au"}, "method": {"name": "r²SCAN", "program": "dft", "known_error": "Those of linear gold(I) were 11 to 38% too small, and those of square-planar gold(III) up to 1.9 mm/s off, most of all where the measured one is near zero."}, "notes": ["Spin–orbit coupling is left out, which can move the gradients at and beside Au. In our tests it moved some heavy elements' by next to nothing, and Bi's in Bi₂Se₃ by over half.", "The remaining notes are on the crystal's structure and ground state.", "In our tests on compounds of Rh, Ir, Pd, Pt or Au with oxygen or a halogen, the gap in r²SCAN was typically 30 to 50% narrower than HSE06's, which may itself be too wide."], "structure": {"cell": {"a": 4.231, "b": 4.965, "c": 8.906, "alpha": 71.91, "beta": 83.64, "gamma": 72.08}, "sites": [["K", "1a", 0, 0, 0], ["Au", "1b", 0, 0, 0.5], ["S", "2i", 0.4373, 0.3551, 0.2609], ["O", "2i", 0.2108, 0.3268, 0.4084], ["O", "2i", 0.247, 0.9098, 0.697], ["O", "2i", 0.3011, 0.3192, 0.1293], ["O", "2i", 0.5046, 0.6331, 0.2357]], "relaxed_in": "r²SCAN", "starting_structure": "a calculated one from the Alexandria database"}, "values": {"sites": {"Au": {"isomer_shift_mm_per_s": null, "quadrupole_splitting_mm_per_s": 0.69, "Vzz_1e21_V_per_m2": 6.29, "asymmetry": 0.4, "Vzz_axis": "at 81° to its shortest bond (to O)"}}}, "ground_state": {"method": "r²SCAN", "program": "dft", "energy_above_hull_meV_per_atom": 0, "magnetic_order": "none"}, "notes_on_the_results": {"notes": ["The parameters are for atoms at rest. Velocities are for the γ ray of 77.3 keV. The splitting has the sign of eQVzz, for the ground level's tabulated quadrupole moment Q of +547 mb (Stone, IAEA, INDC(NDS)-0833, 2021).", "At Au the isomer shift comes out as −0.18 mm/s.", "By Löwdin's projections in the DFT code, Au's d orbitals hold 8.99 electrons, and dxy + dx²−y² − (dxz + dyz)/2 − dz² is −0.70, with z along the axis of Vzz. These counts move charge from anions to cations, so they compare only between sites with like neighbours, and to about 0.03 electron. A positive imbalance makes Vzz more positive, but uneven p orbitals, which aren't counted, often outweigh it.", "The isomer shift is against a source in Pt, from the density at the nucleus by a straight line that is fitted to the measured shifts of 12 sites. It misses those by nearly a fifth of their range, so the shift isn't given as a value."]}, "run_times": {"this_property": ["r²SCAN single point with electric field gradients (12 atoms, 240 k-points): 36 s on 4 vCPUs (Intel Xeon).", "r²SCAN single point (12 atoms, 240 k-points): 6 s on 16 vCPUs (AMD EPYC).", "Together these used 4.0 vCPU-minutes."]}}